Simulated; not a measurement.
{"film": "amorphous In–Ga–Zn oxide (In:Ga:Zn = 4:2:3)", "defect": "one added H", "method": "Plane-wave PAW DFT in VASP 6.6.1, with the potentials In_d, Ga_d_GW, Zn, O and H, at 450 eV, in a periodic amorphous cell of about 72 metal atoms, made self-consistent at the one k-point (¼, ¼, ¼). Each run begins with a rough one in PBEsol, which in a charged cell gives a BRMIX warning, as it starts from neutral atoms. Every run is a single point at a structure that r²SCAN relaxed in our DFT code, in a cell that a learned potential had quenched. A defect's structure is a minimum from a search about one site. It needn't be the lowest there, nor its charge the stable one. The cell has one defect for about 100 O, and a uniform background cancels any charge. Its O are matched to the perfect film's by the least movement, which also names any vacant site, and a distance from the defect is from the nearest of that site and its H. r²SCAN and LAK are meta-GGAs, and HSE06 is a screened hybrid. A shift is a core electron's binding energy, as XPS sees it, less its element's mean in the perfect cell. An initial-state shift has no hole, and is that of the depth of r²SCAN's 1s level, for the metals too. A shift with the hole comes from the cost in total energy of taking an electron from one atom's O 1s, In 3d, Ga 2p or Zn 2p shell and out of the cell, while the valence electrons relax, without spin, and the atoms and the other core electrons are held. That cost less the 1s level's depth is set against its mean over eight O, or two atoms of that metal, drawn at random from the perfect cell, and the difference is added to the initial-state shift. A defect's cell is aligned with the perfect one on the levels of the half of the atoms that lie furthest from the defect. The atoms described are any hydroxyl's O, the nearest metal to any H on metal and, where electrons are trapped, the nearby metal or pair of metals whose spheres gain most s electrons in r²SCAN. Beside an H, those must also match the metals that hold the electrons in our DFT code. If that leaves no O or no metal, the most changed one is added, which is that within 4 Å whose 1s level the defect moves most, up or down. In, Ga and Zn count as bonded to O within 2.65, 2.35 and 2.5 Å, and to H within 2.45, 2.2 and 2.25, and H to O within 1.3.", "film's_making": "The film is modelled by 6 cubic, periodic and stoichiometric cells of 168 atoms, with no surface and no hydrogen of their own. A learned potential cooled each from a melt, at 10 K/ps from 1,900 to 700 K, at no pressure. 2 more of this film's cells were dropped for beginning to crystallise. r²SCAN relaxed the cells to zero pressure, though a cube keeps a shear stress of about 1 GPa, and aged them: it put a vacancy (neutral, and +2) or a proton at each O, or a hydride beside each metal atom, relaxed, undid that and relaxed again, and kept any form that was over 0.04 eV lower with no O–O or metal–metal bond. A wider search can still find lower ones. A sputtered or ALD film isn't made so, and its structure may differ.", "known_errors": "An initial-state shift can have the wrong sign beside a defect: in our first 450 or so defects, r²SCAN's hole added 0.4 to 1.0 eV at a hydroxyl, and took 0.3 to 1.0 eV from a metal with trapped electrons, 0.2 ± 0.1 from a hydride's metal and 0.1 ± 0.2 from an O beside a vacancy. Beside a charged defect that was alone, with no free carriers, the shifts would be roughly 0.2 eV higher for each positive charge and lower for each negative one, which can be 100% of them, and that isn't added. The few drawn atoms leave the zero of the shifts with a hole unsure by about 0.04 eV, or 8% of a shift of 0.5 eV. In five defects' cells, a cutoff of 600 eV or four k-points moved r²SCAN's shifts by at most 0.01 eV, or 2% of their mean size. Between gases, such shifts were within about 5% of those of PySCF with all electrons, though each metal had only two or three gases. No larger cell was tried, and no second code has repeated a film.", "lab_check": "Against hydroxyls' measured O 1s shifts in eight crystalline hydroxides and oxyhydroxides, r²SCAN's were 14% (0.16 eV) off on average, mostly too small, which passes our bar of 25%. LAK's and HSE06's were 12% off. In amorphous InGaZnO₄, ZnGa₂O₄ and ZnAl₂O₄, seven separations of O 1s from a metal's line, less the same in that metal's own oxide, were 92% (0.23 eV) off in r²SCAN, which misses that bar, though the sources themselves scatter by 0.1 to 0.3 eV. The shifts of metal–metal bonds in GaSe and InSe had the right sign and were 33% too small, but are too few for a test. No shift at a vacancy or a hydride was checked.", "series": "XPS shifts: added H atoms in amorphous In–Ga–Zn oxide (In:Ga:Zn = 4:2:3)", "cell": {"name": "cell 4, site 80", "atoms_with_no_defect": "In32 Ga16 Zn24 O96", "side_Å": 12.96, "film's_density_g/cm³": 6.04}, "charge": "+1", "hydrogen_is": "a hydroxyl", "atoms_within_4_Å_of_the_defect_or_described_below,_by_their_numbers_in_this_cell,_xyz_in_Å": "H 168: 0.00 0.00 0.00; O 117: 0.95 0.01 0.17; O 100: -0.49 -1.49 -1.68; Zn 69: 1.33 1.82 -0.66; O 75: -1.66 1.74 0.70; Zn 66: 1.62 -1.43 -1.52; Zn 63: -0.63 0.26 -2.63; In 31: -0.69 -2.68 0.10; In 7: 1.42 -0.98 2.18; O 80: -0.05 0.61 2.85; O 161: 0.06 2.08 -2.09; In 28: -1.84 -0.43 2.28; O 114: -2.54 -1.51 0.54; O 115: -0.44 -2.11 2.20; Zn 49: -1.59 2.50 -1.08; O 141: 1.39 -2.95 -0.22; In 12: -0.31 2.64 2.05; O 86: -2.46 0.94 -2.14; O 104: 1.59 -0.23 -3.01; O 149: 0.64 3.35 0.33; O 142: 3.40 -0.53 1.35; In 0: -3.53 -0.41 -1.01; O 81: 3.23 1.68 -1.08", "about_this_form": ["The perfect film here is a lower form of the cell, to which the search for this defect led, though the drawn atoms are the first form's."], "atoms": [{"line": "O 1s of atom 117", "is": "a hydroxyl's O", "neighbours_(and_how_many_O_each_metal_has)": "Zn at 2.02 Å (4 O), In at 2.29 Å (6 O), Zn at 2.32 Å (5 O); H at 0.970 Å", "from_the_defect_Å": 0.97, "in_the_perfect_film": "Zn at 1.91 Å (4 O), Zn at 2.04 Å (5 O), In at 2.12 Å (6 O)", "moved_from_there_Å": 0.17, "initial-state_shift_in_r²SCAN_eV": 1.15, "of_which_the_change_from_the_perfect_film_eV": 1.72, "shift_with_the_hole_eV": {"r²SCAN": 1.75, "LAK": 1.93, "HSE06": 1.76}}, {"line": "Zn 2p of atom 66", "is": "the most changed metal within 4 Å", "neighbours": "O at 1.92, 2.01, 2.05, 2.12 and 2.32 Å; nearest metal Zn at 3.03 Å", "from_the_defect_Å": 2.64, "in_the_perfect_film": "O at 1.95, 2.04, 2.06, 2.09 and 2.15 Å; nearest metal Zn at 2.97 Å", "moved_from_there_Å": 0.18, "initial-state_shift_in_r²SCAN_eV": -0.01, "of_which_the_change_from_the_perfect_film_eV": 0.48, "shift_with_the_hole_eV": {"r²SCAN": -0.01, "LAK": 0.05, "HSE06": -0.03}}], "other_atoms_within_4_Å": {"columns": "the atom (and its neighbours), its distance from the defect in Å, its initial-state shift in r²SCAN, and the change in that from the perfect film, in eV", "rows": ["O 100 (In2Zn2) 2.30 -0.26 0.22", "Zn 69 (4 O) 2.35 0.40 0.29", "O 75 (In2Zn, was In3Zn) 2.50 0.03 0.09", "Zn 63 (5 O) 2.72 -0.15 0.10", "In 31 (6 O) 2.77 0.23 0.12", "In 7 (6 O) 2.78 0.21 0.38", "O 80 (In3Zn) 2.91 0.54 0.16", "O 161 (InZn3) 2.95 0.27 0.04", "In 28 (5 O, was 6 O) 2.96 0.45 0.06", "O 114 (In4) 3.01 0.77 0.05", "O 115 (In4) 3.08 0.46 0.20", "Zn 49 (4 O) 3.16 -0.16 0.06", "O 141 (In2GaZn) 3.27 -0.14 0.24", "In 12 (5 O) 3.36 0.38 0.10", "O 86 (In2Zn2) 3.40 -0.34 0.02", "O 104 (InZn3) 3.41 -0.36 0.15", "O 149 (InGaZn) 3.42 0.09 0.09", "O 142 (In2Ga2) 3.69 0.03 0.18", "In 0 (5 O) 3.70 0.23 0.01", "O 81 (InGaZn2) 3.80 1.07 0.22"]}, "initial-state_shifts_in_r²SCAN_of_the_cell's_95_O_other_than_a_hydroxyl's": {"mean_change_from_the_perfect_film_of_the_12_within_4_Å_eV": 0.14, "greatest_eV": {"here": 1.07, "at_the_same_sites_in_the_perfect_film": 0.85}, "number_over_+0.8_eV": {"here": 3, "at_the_same_sites_in_the_perfect_film": 2}}, "rough_addition_to_the_shifts_beside_the_defect_if_it_were_alone,_with_no_background_or_free_carriers,_as_a_point_charge_in_the_film's_calculated_static_permittivity_eV": 0.2, "mean_seconds_for_one_hole_on_16_vCPUs,_with_the_last_two_starting_from_r²SCAN's_orbitals": {"the start in PBEsol": 294, "r²SCAN": 472, "LAK": 685, "HSE06": 3562}, "run_times": ["r²SCAN ground state, with core levels and field gradients, in VASP, 2 runs (168 to 169 atoms): 478 to 671 s each on 16 vCPUs (AMD EPYC, Intel Xeon).", "single points with a core hole in r²SCAN, then LAK, then HSE06, in VASP, 2 runs (169 atoms): 4,831 to 5,200 s each on 16 vCPUs (AMD EPYC, Intel Xeon).", "LAK ground state, with core levels and field gradients, in VASP (169 atoms): 1,056 s on 16 vCPUs (AMD EPYC).", "HSE06 ground state, with core levels and field gradients, in VASP (169 atoms): 2,765 s on 16 vCPUs (Intel Xeon)."]}